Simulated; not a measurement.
{"material": "amorphous SiO₂/largely crystalline HfO₂ with an oxide layer of 50% P and 50% Yb, at 3.6×10¹⁴ cations/cm²", "family": "thinner and thicker dipole layers between amorphous silica and largely crystalline hafnia", "design": {"dopant": "P", "codopant": "Yb", "share": 50, "cations": 4}, "added_cations_1e14_per_cm2": {"P": 1.81, "Yb": 1.81}, "method": "Learned potentials made this structure. NEP89 quenched the two films, and PET-MAD relaxed them, and then, with every mass set to 25 u, melted the middle of the stack at 5000 K, held it at 3200 K for 4.5 ps, cooled it to 1400 K in 9 ps and then to 100 K, and relaxed it. r²SCAN in VASP at 420 eV (PAW, Γ point, dipole correction) then relaxed it for up to 12 steps, towards 0.12 eV/Å. Atoms tagged 0 stayed where the potentials put them, and those tagged 2 moved as one body. A threshold shift is the vacuum step of a blank, which is the same stack with a layer of HfO₂, less this stack's. The learned potential is poor for open 4f shells, so it melted Lu in place of Yb, and only the DFT relaxation tells the two apart. There Yb is trivalent, with its 4f electrons held in the core, so their levels are left out of the gap. In trials with P alone, at eight cations a cell, no chain of bonds joined the silica to the hafnia in 3 of 16 cells. The shift of such a cell is that of two separate faces with the oxide between them, and not of a bonded gate stack. Our DFT code has no PAW file of Eu, Gd or Yb with 4f in the core, so VASP calculated these cells. The undoped ones are our DFT code's. The blank's layer has as many cations as this one. What HSE06 adds to the blank is taken from a blank with eight. No cell was tested for whether bonds still join the silica to the hafnia.", "check_against_measurements": "At this dose the method failed its check. With La, Al and Y, mean shifts from the blank were 0.165 V off, where predicting no shift gives 0.166, though the three came out in the measured order. From the stack with no layer, which wasn't the check's zero, they were 0.05 V off. The measured values were interpolated or scaled from other doses, and the other elements and quantities are unchecked at this one. No measured shift was compared for P. No measured shift was compared for Yb.", "limits": "There is no silicon channel, gate metal or fixed charge, and the layer was put at the interface by hand. The potentials have no explicit long-range electrostatics. PET-MAD's energies favour large dipoles more than r²SCAN's do, so it probably exaggerates differences between layers. The slab's free faces can set its gap. The melt's height is fixed by an assumed volume for each oxide, which the added thickness mostly repeats.", "note": "This is one small glass. Its step scatters from glass to glass by 0.6 to 1.2 V, depending on the layer, so only the mean of many is a prediction. A state's shares are of its weight inside VASP's PAW spheres, and another division would give other shares.", "zero_of_the_shifts": "The blank only adds HfO₂ to HfO₂, which should shift nothing, yet its vacuum step lies 0.21 ± 0.05 V from that of the stack with no layer, for an unknown cause. So the zero of these shifts is unsure by about that much, and those from the blank were mostly more negative than the measured ones. This layer's mean shift is negative from the blank and positive from the stack with no layer, so the calculation doesn't show which way it moves a threshold.", "threshold_shift_of_all_cells_V": {"mean": -0.205, "standard_error": 0.078, "cells": 126, "mean_from_the_stack_with_no_layer": 0.014}, "r2SCAN": {"vacuum_step_hafnia_less_silica_eV": -2.11, "slab_gap_eV": 3.903, "highest_filled_state_shares": {"O": 0.93, "Si": 0.0, "Hf": 0.07, "P": 0.0, "Yb": 0.0}, "lowest_empty_state_shares": {"O": 0.16, "Si": 0.0, "Hf": 0.84, "P": 0.0, "Yb": 0.0}, "threshold_shift_V": 0.291, "largest_force_left_eV_per_angstrom": 0.065, "dopants": {"P": {"effective_coordination_number": 3.97, "oxygen_bond_angstrom": 1.535, "share_of_its_oxygens_on_Si": 0.38, "share_of_its_oxygens_on_Hf": 0.38}, "Yb": {"effective_coordination_number": 4.79, "oxygen_bond_angstrom": 2.137, "share_of_its_oxygens_on_Si": 0.3, "share_of_its_oxygens_on_Hf": 0.6}}, "Si_O_Si_bridges": 44, "oxygens_on_one_Si": 8, "O_O_bonds": 0}, "structure_from_the_learned_potentials": {"cell_angstrom": [10.5, 10.5, 28.0], "elements": "O O O Si O O Si Si O O O O O O Si O O Si Si O O O Si O O Si Si Si Si O O O Si Si O O O O O O O O O Si O Si O O O O O O Si Si Si O Si O Si O Si O O Si O Si Si O O O O O O O Hf Hf O O O Hf O O O Hf O Hf Hf O O O O Hf O Hf O O Hf O Hf O Hf O O Hf O Hf O O O O O O Hf O O O O Hf Hf Hf O O O O O Hf O Hf O O O Hf Hf Hf O O Hf O Hf O O O O O P O O O O Yb O O O O Yb P", "tags": "010101000100110001111001111100000010100001110011001100111000000011110011212111122111122221111111211112222122122221112211222111121211211221221121111111111111", "positions_angstrom": [[1.491, 1.993, 8.725], [2.625, 3.88, 10.41], [9.067, 2.102, 5.219], [5.992, 9.509, 10.842], [9.126, 8.83, 7.376], [4.327, 6.624, 11.932], [10.117, 4.784, 8.1], [3.852, 3.66, 6.388], [1.049, 8.034, 7.443], [5.445, 8.472, 9.737], [8.272, 7.332, 5.376], [5.706, 0.946, 7.946], [7.595, 2.088, 9.691], [0.271, 10.184, 8.731], [5.2, 6.271, 7.002], [8.322, 10.027, 5.181], [3.523, 3.583, 7.948], [0.805, 0.838, 9.685], [2.314, 3.484, 11.965], [0.692, 3.708, 12.05], [0.118, 8.221, 12.629], [2.605, 4.09, 5.476], [10.39, 8.672, 8.379], [1.973, 0.212, 10.653], [9.599, 5.985, 11.673], [8.572, 1.971, 10.99], [7.926, 1.497, 13.92], [9.979, 4.454, 11.261], [1.323, 4.971, 5.85], [8.034, 4.657, 5.573], [4.728, 7.453, 5.996], [4.507, 6.543, 8.45], [7.152, 0.854, 8.697], [3.943, 8.838, 6.292], [2.935, 8.044, 10.18], [4.949, 4.838, 6.298], [10.25, 4.605, 9.666], [9.481, 3.463, 7.396], [6.614, 1.457, 5.5], [8.233, 0.871, 7.478], [0.058, 4.29, 5.11], [7.116, 10.223, 9.863], [2.949, 1.974, 12.193], [4.098, 7.971, 9.079], [1.112, 4.947, 7.478], [1.286, 8.006, 5.831], [10.038, 1.397, 10.544], [3.884, 1.746, 9.749], [4.82, 10.1, 5.866], [6.773, 6.34, 7.264], [8.709, 3.507, 11.495], [10.278, 7.873, 9.848], [9.26, 3.594, 5.779], [5.319, 1.043, 6.356], [2.845, 2.843, 9.169], [2.583, 8.393, 12.869], [3.42, 0.892, 11.043], [9.29, 6.03, 7.461], [9.034, 8.709, 5.752], [0.013, 8.662, 5.102], [8.076, 6.075, 6.38], [2.578, 8.879, 5.442], [1.52, 6.485, 5.353], [8.101, 0.973, 5.855], [6.587, 8.754, 12.098], [2.955, 7.298, 11.617], [0.107, 7.19, 11.303], [1.559, 6.468, 11.461], [3.565, 8.89, 7.871], [4.25, 2.17, 5.96], [4.686, 10.436, 11.356], [8.04, 1.169, 12.323], [6.821, 5.46, 22.191], [4.66, 3.517, 15.99], [4.108, 5.697, 22.291], [6.28, 0.615, 16.69], [2.612, 0.947, 18.79], [5.825, 0.402, 18.86], [9.168, 8.734, 15.226], [4.225, 1.794, 22.33], [8.132, 0.345, 22.333], [2.034, 3.312, 16.019], [4.254, 0.894, 16.808], [10.226, 10.269, 15.807], [2.901, 4.313, 13.207], [6.89, 7.387, 21.505], [1.326, 3.653, 20.722], [5.187, 7.41, 22.724], [10.406, 3.577, 22.31], [4.38, 6.358, 14.657], [9.329, 4.472, 14.488], [1.464, 7.453, 17.024], [5.308, 5.99, 17.701], [3.154, 2.463, 17.535], [8.194, 1.478, 19.975], [3.368, 8.476, 17.222], [9.483, 9.167, 22.126], [0.088, 6.183, 17.5], [3.554, 5.419, 18.717], [2.19, 6.833, 19.177], [8.98, 1.741, 18.175], [7.949, 8.145, 22.898], [8.236, 6.27, 20.36], [9.099, 5.197, 21.885], [5.616, 2.044, 20.898], [6.197, 4.105, 17.258], [2.639, 2.204, 21.249], [4.819, 5.484, 20.476], [6.491, 7.653, 15.184], [2.254, 5.11, 21.728], [2.903, 0.086, 22.49], [8.408, 9.101, 20.416], [6.31, 3.966, 20.743], [7.316, 3.034, 14.024], [3.182, 9.466, 20.191], [2.184, 3.913, 18.878], [10.182, 6.857, 22.371], [4.098, 9.024, 21.96], [7.781, 8.379, 16.517], [4.816, 7.347, 16.329], [4.556, 3.744, 22.805], [5.416, 0.105, 22.451], [7.944, 3.384, 21.789], [7.987, 6.854, 17.656], [8.325, 10.432, 17.166], [9.068, 5.525, 18.569], [7.241, 4.281, 19.024], [9.31, 1.889, 21.667], [1.077, 9.869, 14.269], [0.131, 0.439, 22.278], [4.625, 3.524, 18.53], [3.367, 4.669, 15.06], [6.752, 0.204, 20.825], [4.081, 9.994, 18.45], [1.353, 7.453, 14.852], [2.802, 7.437, 22.186], [1.612, 0.308, 20.757], [0.624, 9.189, 17.207], [1.218, 6.914, 20.979], [5.723, 8.858, 20.557], [0.221, 1.91, 20.081], [10.468, 5.218, 20.243], [0.76, 8.883, 21.094], [7.216, 2.314, 17.202], [7.818, 4.488, 14.324], [7.206, 4.845, 15.704], [7.285, 5.406, 13.266], [0.103, 1.413, 17.036], [9.451, 3.666, 17.685], [5.992, 7.056, 13.132], [5.834, 9.11, 17.065], [6.872, 0.601, 14.769], [9.384, 1.486, 14.694], [2.947, 5.875, 16.758], [10.434, 3.22, 15.808], [1.26, 8.47, 13.695]]}, "structure_after_r2SCAN": {"cell_angstrom": [10.5, 10.5, 28.0], "elements": "O O O Si O O Si Si O O O O O O Si O O Si Si O O O Si O O Si Si Si Si O O O Si Si O O O O O O O O O Si O Si O O O O O O Si Si Si O Si O Si O Si O O Si O Si Si O O O O O O O Hf Hf O O O Hf O O O Hf O Hf Hf O O O O Hf O Hf O O Hf O Hf O Hf O O Hf O Hf O O O O O O Hf O O O O Hf Hf Hf O O O O O Hf O Hf O O O Hf Hf Hf O O Hf O Hf O O O O O P O O O O Yb O O O O Yb P", "tags": "010101000100110001111001111100000010100001110011001100111000000011110011212111122111122221111111211112222122122221112211222111121211211221221121111111111111", "positions_angstrom": [[1.491, 1.993, 8.725], [2.541, 3.92, 10.357], [9.067, 2.102, 5.219], [5.952, 9.573, 10.846], [9.126, 8.83, 7.376], [4.221, 6.748, 11.841], [10.117, 4.784, 8.1], [3.852, 3.66, 6.388], [1.049, 8.034, 7.443], [5.363, 8.51, 9.791], [8.272, 7.332, 5.376], [5.706, 0.946, 7.946], [7.576, 2.121, 9.64], [0.27, 10.175, 8.762], [5.2, 6.271, 7.002], [8.322, 10.027, 5.181], [3.523, 3.583, 7.948], [0.79, 0.855, 9.686], [2.261, 3.55, 11.912], [0.641, 3.763, 12.07], [-0.006, 8.351, 12.526], [2.605, 4.09, 5.476], [10.39, 8.672, 8.379], [1.949, 0.263, 10.681], [9.521, 6.02, 11.669], [8.547, 2.011, 10.93], [7.774, 1.613, 13.775], [9.93, 4.498, 11.257], [1.323, 4.971, 5.85], [8.034, 4.657, 5.573], [4.728, 7.453, 5.996], [4.507, 6.543, 8.45], [7.152, 0.854, 8.697], [3.943, 8.838, 6.292], [2.812, 8.07, 10.092], [4.949, 4.838, 6.298], [10.239, 4.634, 9.671], [9.481, 3.463, 7.396], [6.614, 1.457, 5.5], [8.233, 0.871, 7.478], [0.058, 4.29, 5.11], [7.092, 10.231, 9.855], [2.903, 2.055, 12.193], [4.058, 7.964, 9.079], [1.112, 4.947, 7.478], [1.286, 8.006, 5.831], [10.018, 1.436, 10.523], [3.873, 1.794, 9.777], [4.82, 10.1, 5.866], [6.773, 6.34, 7.264], [8.669, 3.538, 11.46], [10.199, 7.864, 9.812], [9.26, 3.594, 5.779], [5.319, 1.043, 6.356], [2.825, 2.86, 9.156], [2.455, 8.551, 12.758], [3.393, 0.948, 11.068], [9.29, 6.03, 7.461], [9.034, 8.709, 5.752], [0.013, 8.662, 5.102], [8.076, 6.075, 6.38], [2.578, 8.879, 5.442], [1.52, 6.485, 5.353], [8.101, 0.973, 5.855], [6.578, 8.852, 12.102], [2.835, 7.4, 11.558], [0.003, 7.235, 11.277], [1.46, 6.535, 11.486], [3.565, 8.89, 7.871], [4.25, 2.17, 5.96], [4.656, 10.495, 11.389], [7.938, 1.203, 12.216], [6.588, 5.737, 21.93], [4.485, 3.749, 15.803], [3.876, 5.974, 22.03], [6.063, 0.865, 16.5], [2.407, 1.208, 18.563], [5.607, 0.658, 18.631], [8.993, 9.0, 15.053], [3.992, 2.071, 22.069], [7.9, 0.622, 22.072], [1.862, 3.58, 15.826], [4.049, 1.142, 16.602], [10.082, 10.486, 15.643], [2.889, 4.47, 13.057], [6.657, 7.664, 21.243], [1.094, 3.93, 20.46], [4.954, 7.687, 22.462], [10.173, 3.854, 22.049], [4.226, 6.578, 14.508], [9.146, 4.613, 14.262], [1.287, 7.672, 16.864], [5.117, 6.224, 17.491], [2.964, 2.711, 17.33], [7.962, 1.753, 19.729], [3.183, 8.714, 17.033], [9.25, 9.444, 21.865], [-0.115, 6.43, 17.293], [3.351, 5.658, 18.49], [1.982, 7.077, 18.946], [8.769, 1.987, 17.944], [7.716, 8.422, 22.636], [8.003, 6.547, 20.098], [8.866, 5.474, 21.623], [5.383, 2.32, 20.636], [6.01, 4.359, 17.033], [2.406, 2.48, 20.987], [4.586, 5.761, 20.215], [6.341, 7.838, 15.044], [2.022, 5.386, 21.466], [2.67, 0.363, 22.229], [8.175, 9.377, 20.154], [6.078, 4.242, 20.481], [7.15, 3.142, 13.841], [2.942, 9.74, 19.947], [1.983, 4.166, 18.649], [9.949, 7.134, 22.109], [3.865, 9.3, 21.699], [7.593, 8.657, 16.325], [4.645, 7.601, 16.147], [4.323, 4.021, 22.544], [5.184, 0.381, 22.189], [7.711, 3.661, 21.528], [7.785, 7.095, 17.408], [8.129, 10.69, 16.99], [8.853, 5.771, 18.328], [7.031, 4.55, 18.793], [9.077, 2.166, 21.406], [0.942, 10.048, 14.129], [-0.102, 0.716, 22.016], [4.425, 3.789, 18.312], [3.212, 4.903, 14.896], [6.52, 0.481, 20.563], [3.865, 10.246, 18.22], [1.2, 7.638, 14.726], [2.569, 7.714, 21.925], [1.379, 0.584, 20.496], [0.457, 9.413, 17.045], [0.985, 7.191, 20.718], [5.49, 9.135, 20.296], [-0.01, 2.196, 19.832], [10.234, 5.483, 19.992], [0.527, 9.16, 20.832], [6.997, 2.556, 16.992], [7.64, 4.599, 14.094], [7.02, 5.007, 15.452], [7.106, 5.472, 13.008], [-0.076, 1.661, 16.844], [9.222, 3.918, 17.442], [5.877, 7.157, 13.032], [5.633, 9.368, 16.845], [6.706, 0.735, 14.619], [9.226, 1.665, 14.546], [2.762, 6.123, 16.572], [10.269, 3.432, 15.608], [1.128, 8.647, 13.57]]}, "run_times": ["melt and quench of 2 cells with the learned potential PET-MAD, 64 runs (156 atoms): 1,892 to 5,159 s each on 4 vCPUs (AMD EPYC, Intel Xeon).", "r²SCAN relaxation in VASP, 128 runs (156 atoms): 728 to 9,802 s each on 16 vCPUs (AMD EPYC, Intel Xeon).", "HSE06 single point in VASP, 4 runs (156 atoms): 1,035 to 1,265 s each on 16 vCPUs (AMD EPYC, Intel Xeon)."]}